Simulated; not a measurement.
{"formula": "BaIn2Te2S2", "space_group": "Cccm", "property": "phonon spectrum", "method": {"name": "harmonic phonons by finite displacements in r²SCAN+rVV10", "program": "The DFT code for the forces and phonopy 4.13 for the interpolation, with our own scripts for the force constants and sums", "known_error": "In our tests of r²SCAN on insulators without moments, the highest optical frequency at Γ, without any longitudinal shift, was typically 1.3% from the measured one (91 crystals) and the entropy at 298 K 1.2% (62), with nine in ten within about 6 and 4%, but one soft polar mode was 30% too low."}, "notes": ["The force constants are from frozen waves at 6 distinct wavevectors, on a superlattice that is at least 13 Å across.", "The LO–TO splitting is from Born charges and ε∞ found by perturbation theory with r²SCAN.", "The sums over the modes are given whether or not the crystal survives to each temperature, and leave out anharmonicity and thermal expansion.", "An instability between the calculated wavevectors could be missed, as could a weak one to a uniform strain.", "The Debye temperature is that of a Debye spectrum with the same mean frequency, and can lie far from the usual one, which rests on the sound waves.", "The dispersion's lines are in the reciprocal axes of the conventional cell, and run from Γ up to the wave that doubles the primitive cell. A point with * is interpolated, which is least sure for the lowest branches, and can make a real mode imaginary. At ζ = 0 the longitudinal modes have their shift for that direction.", "Wavevectors q are in the reciprocal axes of the conventional cell. After ≡ comes the shortest equivalent one.", "The values leave out spin–orbit coupling.", "The remaining notes are on the crystal's structure and ground state.", "The gap in r²SCAN+rVV10 is typically 20 to 30% too narrow, by our tests."], "structure": {"cell": {"a": 6.949, "b": 11.672, "c": 11.505}, "sites": [["Ba", "4a", 0, 0, 0.25], ["In", "8l", 0.015, 0.2716, 0], ["Te", "8k", 0.25, 0.25, 0.3182], ["S", "8l", 0.2159, 0.0892, 0]], "relaxed_in": "r²SCAN+rVV10", "starting_structure": "a calculated one, made by putting other elements into a structure from the Materials Project or the Crystallography Open Database and relaxing it with the learned potential PET-OMat"}, "values": {"has_imaginary_modes": false, "highest_frequency_cm-1": 321, "optical_frequencies_at_gamma_cm-1": [27, 33, 34, 45, 46, 56, 56, 57, 61, 70, 72, 75, 76, 101, 108, 114, 115, 119, 121, 137, 138, 143, 147, 148, 151, 151, 155, 167, 182, 187, 202, 239, 240, 244, 245, 286, 288, 316, 321], "frequencies_at_zone_boundary_cm-1": {"q = (1/2, 1/2, 0)": [19, 34, 36, 43, 46, 46, 50, 53, 55, 60, 66, 70, 74, 83, 84, 85, 86, 89, 89, 105, 116, 127, 138, 142, 147, 148, 153, 153, 163, 164, 172, 174, 175, 177, 240, 243, 250, 266, 293, 309, 311, 319], "q = (0, 0, 1/2)": [20, 20, 26, 26, 32, 32, 41, 41, 53, 53, 66, 66, 69, 69, 72, 72, 105, 105, 115, 115, 120, 120, 138, 138, 145, 145, 154, 154, 154, 154, 184, 184, 203, 203, 239, 239, 244, 244, 287, 287, 319, 319], "q = (1/2, 1/2, 1/2)": [22, 33, 39, 41, 46, 46, 50, 52, 57, 63, 66, 69, 73, 82, 83, 83, 87, 88, 89, 105, 118, 125, 138, 143, 149, 149, 153, 155, 165, 167, 168, 169, 177, 178, 240, 243, 250, 265, 293, 309, 313, 317], "q = (1, 0, 0) ≡ (0, 1, 0)": [26, 29, 36, 39, 46, 48, 50, 51, 53, 61, 66, 67, 68, 76, 86, 89, 96, 96, 106, 110, 118, 122, 139, 143, 144, 144, 149, 149, 149, 153, 167, 182, 187, 194, 240, 240, 248, 248, 305, 311, 311, 319], "q = (1, 0, 1/2) ≡ (0, 1, 1/2)": [34, 34, 36, 36, 43, 43, 49, 49, 63, 63, 67, 67, 68, 68, 88, 88, 96, 96, 104, 104, 120, 120, 142, 142, 146, 146, 150, 150, 152, 152, 184, 184, 185, 185, 240, 240, 248, 248, 308, 308, 314, 314]}, "dispersion_cm-1": {"(ζ, 0, 0)": {"ζ = 0": [0, 0, 0, 27, 34, 35, 45, 46, 56, 57, 58, 61, 70, 72, 75, 76, 101, 109, 114, 115, 119, 121, 137, 138, 147, 148, 150, 151, 151, 155, 167, 182, 187, 202, 240, 244, 245, 261, 288, 306, 316, 321], "ζ = 1/2*": [33, 40, 40, 40, 42, 43, 49, 54, 54, 60, 66, 69, 72, 75, 78, 84, 86, 90, 97, 107, 116, 127, 139, 140, 147, 148, 152, 154, 163, 164, 172, 173, 175, 177, 240, 241, 257, 260, 299, 299, 313, 320], "ζ = 1": [26, 29, 36, 39, 46, 48, 50, 51, 53, 61, 66, 67, 68, 76, 86, 89, 96, 96, 106, 110, 118, 122, 139, 143, 144, 144, 149, 149, 149, 153, 167, 182, 187, 194, 240, 240, 248, 248, 305, 311, 311, 319]}, "(0, ζ, 0)": {"ζ = 0": [0, 0, 0, 27, 33, 34, 45, 47, 56, 57, 57, 61, 70, 73, 75, 76, 101, 108, 114, 115, 119, 129, 137, 138, 143, 147, 148, 151, 155, 158, 167, 182, 187, 202, 239, 243, 244, 245, 286, 311, 316, 321], "ζ = 1/2*": [19, 22, 36, 37, 40, 43, 48, 50, 53, 54, 60, 68, 70, 70, 75, 80, 96, 102, 114, 114, 117, 126, 138, 140, 144, 146, 148, 150, 154, 154, 167, 182, 187, 198, 240, 241, 246, 247, 295, 311, 315, 320], "ζ = 1": [26, 29, 36, 39, 46, 48, 50, 51, 53, 61, 66, 67, 68, 76, 86, 89, 96, 96, 106, 110, 118, 122, 139, 143, 144, 144, 149, 149, 149, 153, 167, 182, 187, 194, 240, 240, 248, 248, 305, 311, 311, 319]}, "(0, 0, ζ)": {"ζ = 0": [0, 0, 0, 27, 33, 34, 45, 46, 56, 57, 57, 65, 70, 72, 75, 76, 101, 108, 114, 115, 119, 121, 137, 138, 143, 147, 148, 151, 155, 161, 182, 187, 202, 205, 239, 240, 244, 245, 286, 288, 316, 321], "ζ = 1/4*": [10, 14, 22, 28, 29, 34, 38, 50, 53, 54, 61, 66, 70, 71, 74, 74, 102, 107, 115, 115, 120, 121, 137, 138, 144, 147, 149, 152, 155, 159, 182, 186, 202, 204, 239, 240, 244, 245, 287, 288, 317, 320], "ζ = 1/2": [20, 20, 26, 26, 32, 32, 41, 41, 53, 53, 66, 66, 69, 69, 72, 72, 105, 105, 115, 115, 120, 120, 138, 138, 145, 145, 154, 154, 154, 154, 184, 184, 203, 203, 239, 239, 244, 244, 287, 287, 319, 319]}}, "density_of_states": {"bin_width_cm-1": 20, "percent_of_modes": [1, 9, 14, 12, 8, 7, 5, 15, 6, 4, 0, 2, 7, 1, 2, 7, 0]}, "mean_frequency_cm-1": 134, "mean_frequency_by_element_cm-1": {"Ba": 76, "In": 119, "Te": 102, "S": 211}, "debye_temperature_of_the_mean_frequency_K": 258, "widest_gap_cm-1": 33, "branch_groups": [{"branches": 22, "range_cm-1": [0, 130], "kinetic_energy_percent": {"Te": 36, "In": 32, "Ba": 26}}, {"branches": 12, "range_cm-1": [137, 205], "kinetic_energy_percent": {"S": 34, "Te": 33, "In": 31}}, {"branches": 4, "range_cm-1": [238, 266], "kinetic_energy_percent": {"S": 83, "In": 16}}, {"branches": 4, "range_cm-1": [286, 321], "kinetic_energy_percent": {"S": 82, "In": 18}}], "zero_point_energy_meV_per_atom": 25.0, "vibrational_free_energy_meV_per_atom": {"50 K": 23, "100 K": 17, "200 K": -10, "298 K": -48, "600 K": -209, "1000 K": -481}, "vibrational_entropy_J_per_K_mol_atoms": {"50 K": 8.0, "100 K": 18.2, "200 K": 32.5, "298 K": 41.8, "600 K": 58.8, "1000 K": 71.5}, "isochoric_heat_capacity_J_per_K_mol_atoms": {"50 K": 11.2, "100 K": 18.1, "200 K": 22.6, "298 K": 23.8, "600 K": 24.6, "1000 K": 24.8}, "isochoric_specific_heat_at_298_K_J_per_g_K": 0.243, "mean_on_site_force_constant_N_per_m": {"Ba": 55, "In": 137, "Te": 97, "S": 97}, "rms_displacement_along_one_axis_at_298_K_Å": {"Ba": 0.136, "In": 0.129, "Te": 0.129, "S": 0.128}, "rms_displacement_along_one_axis_at_0_K_Å": {"Ba": 0.045, "In": 0.044, "Te": 0.043, "S": 0.058}, "rms_displacement_by_axis_at_298_K_Å": {"Ba": {"a": 0.152, "b": 0.113, "c": 0.14}, "In": {"a": 0.099, "b": 0.146, "c": 0.137}, "Te": {"a": 0.12, "b": 0.151, "c": 0.111}, "S": {"a": 0.123, "b": 0.128, "c": 0.132}}}, "ground_state": {"method": "r²SCAN+rVV10", "program": "dft", "energy_above_hull_meV_per_atom": 46, "magnetic_order": "none"}, "notes_on_the_results": {"notes": ["The optical frequencies at Γ are without the shift of the longitudinal modes, which takes none above the highest.", "The zone's boundary is listed only where a wave doubles the cell. The softest mode there has 39% of its kinetic energy on Te, 34% on Ba and 20% on In. Te moves furthest."]}, "run_times": {"this_property": ["r²SCAN+rVV10 single point (14 atoms, 64 k-points): 23 s on 4 vCPUs (AMD EPYC).", "r²SCAN+rVV10 single point, 57 runs: from 11 s (14 atoms, 64 k-points) to 52 s (28 atoms, 32 k-points) on 16 vCPUs, summing to 28 min.", "r²SCAN DFPT permittivity and Born charges with their ground state (14 atoms, 32 k-points, further k-points of its own for the field's response): 57 s on 16 vCPUs (AMD EPYC).", "phonopy, phonon spectrum and thermal properties from given force constants (14 atoms): 2 s on 4 vCPUs (AMD EPYC).", "phonopy, phonon density of states from given force constants (14 atoms): 2 s on 4 vCPUs (AMD EPYC).", "phonopy, phonon dispersion from given force constants (14 atoms): 2 s on 4 vCPUs (AMD EPYC).", "Together these used 7.6 vCPU-hours."]}}